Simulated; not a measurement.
{"formula": "CaC2O2N2", "space_group": "R3c", "property": "electric field gradients and quadrupole couplings", "method": {"name": "r²SCAN", "program": "dft", "known_error": "In our tests on 74 crystals, 83 quadrupole couplings of various elements lay typically 10% from the measured ones, and within 25% four times in five, though small ones can be far off."}, "notes": ["The gradients are for atoms at rest. Vzz is the tensor's principal value of largest size. A coupling is the size of eQVzz/h, for the isotope's tabulated quadrupole moment Q (Stone, IAEA, INDC(NDS)-0833, 2021). A site's number counts its element's sites in the structure's order.", "The remaining notes are on the crystal's structure and ground state.", "The gap in r²SCAN is typically 20 to 30% too narrow, by our tests."], "caution": "Some of these results are doubtful; see the notes after them.", "structure": {"cell": {"a": 11.503, "c": 12.074}, "sites": [["Ca", "18b", 0.0063, 0.3585, 0], ["C", "18b", 0.122, 0.0158, 0.1428], ["C", "18b", 0.1307, 0.0441, 0.883], ["O", "18b", 0.1261, 0.4242, 0.8152], ["O", "18b", 0.1663, 0.4086, 0.5448], ["N", "18b", 0.0165, 0.1263, 0.6417], ["N", "18b", 0.0461, 0.1353, 0.3842]], "relaxed_in": "r²SCAN", "starting_structure": "a calculated one from the Materials Project"}, "values": {"sites": {"Ca": {"Vzz_1e21_V_per_m2": -3.43, "asymmetry": 0.19, "isotope": "43Ca", "quadrupole_coupling_size_MHz": 3.38, "highest_NQR_line_MHz": 0.722}, "C1": {"Vzz_1e21_V_per_m2": 3.08, "asymmetry": 0.17}, "C2": {"Vzz_1e21_V_per_m2": 3.07, "asymmetry": 0.09}, "O1": {"Vzz_1e21_V_per_m2": 12.0, "asymmetry": 0.97, "isotope": "17O", "quadrupole_coupling_size_MHz": 7.44, "highest_NQR_line_MHz": 1.98}, "O2": {"Vzz_1e21_V_per_m2": -12.0, "asymmetry": 0.96, "isotope": "17O", "quadrupole_coupling_size_MHz": 7.41, "highest_NQR_line_MHz": 1.97}, "N1": {"Vzz_1e21_V_per_m2": 5.26, "asymmetry": 0.98, "isotope": "14N", "quadrupole_coupling_size_MHz": 2.6, "highest_NQR_line_MHz": 2.59}, "N2": {"Vzz_1e21_V_per_m2": 5.35, "asymmetry": 0.86, "Vzz_axis": "at right angles to c", "isotope": "14N", "quadrupole_coupling_size_MHz": 2.65, "highest_NQR_line_MHz": 2.55}}}, "ground_state": {"method": "r²SCAN", "program": "dft", "energy_above_hull_meV_per_atom": 6, "magnetic_order": "none"}, "notes_on_the_results": {"notes": ["By Löwdin's projections, N1's p orbital along the axis of Vzz holds 1.13 electrons, and the two across it 1.46 each on average; N2's p orbital along the axis of Vzz holds 1.14 electrons, and the two across it 1.46 each on average. These counts move charge from anions to cations, so they compare only between sites with like neighbours, and to about 0.03 electron. In our tests such counts followed large changes of a gradient, but not always those of about 10%.", "Where the asymmetry is near 1, Vzz's sign and axis say little."]}, "run_times": {"this_property": ["r²SCAN single point with electric field gradients (42 atoms, 108 k-points): 11 s on 16 vCPUs (AMD EPYC).", "r²SCAN single point (42 atoms, 108 k-points): 22 s on 16 vCPUs (AMD EPYC).", "Together these used 8.8 vCPU-minutes."]}}